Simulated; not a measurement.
{"material": "amorphous Hf₅₁Si₂₇Nb₂₂ oxide", "family": "amorphous high-κ oxides", "design": {"base": "Hf", "second": "Nb", "second_percent": 22, "third": "Si", "third_percent": 27, "fourth": null, "fourth_percent": 0, "nitrogen": 0}, "nominal_atomic_percent": {"Hf": 16.4, "Nb": 7.07, "O": 67.85, "Si": 8.68}, "method": "One cell of this glass, which learned potentials quenched from the melt and DFT then relaxed. One cell's values scatter about the glass's. Springs kept the hot anions from pairing. So fast a quench leaves more disorder than a real glass has, and the composition may really crystallise or unmix. VASP then calculated the cells in r²SCAN+rVV10 at one k-point, without spin. A cell counts as relaxed if no force is over 0.15 eV/Å. A learned potential proposes how the ions follow a strain or a field, and directions in which it slides are pinned. That can leave one cell's modulus a fifth too high. The moduli are Voigt's averages, an upper bound. Neighbours are counted within 1.32 times the cation's usual distance to its three nearest anions, and their means are over the cations. The mean bond length averages each kind of bond's median. The formation energy is from the elements' crystals and molecules, whose runs had their own cutoff and k-meshes, with no correction. The electrons' responses are plain r²SCAN's. The spectrum is of independent electrons on a finer mesh, with the empty bands raised by HSE06's shift. Tauc's line is fitted where α is 30,000 to 200,000 per cm, and no gap is given where it ends well below the cells' lowest transitions. The index is at 633 nm, from ε∞ in a finite field, with that spectrum's dispersion.", "check_against_measurements": {"summary": "Against measurements on dense films and bulk glasses of oxides and oxynitrides, this method's mean error, and its root-mean-square error in a change, were: density 1% low and 5% (45 cases); Young's modulus 18% low and 21% (29 cases); index 1% high and 3% (34 cases); dielectric constant κ 3% low and 37% (76 cases); Tauc gap 13% low and 23% (31 cases, and 1 with no value). Over amorphous materials of all sorts, they were 1% high and 2% for 50 bond lengths, and 1% high and 13% for 53 coordination numbers. No formation energy or thermal conductivity was compared.", "properties": {"density": {"bar": "met", "least_change_taken_as_resolved": "12%"}, "Young's modulus": {"bar": "missed, with an error in a change of 21% (23% among films), against a bar of 11% and 64% for predicting no change", "least_change_taken_as_resolved": "26%"}, "refractive index": {"bar": "missed, with an error in a change of 4.1% among films, against a bar of 3.5% and 19% for predicting no change", "least_change_taken_as_resolved": "7%"}, "dielectric constant κ": {"bar": "missed, with an error in a change of 37% (45% among films), against a bar of 15% and 90% for predicting no change", "least_change_taken_as_resolved": "57%"}, "Tauc gap": {"bar": "missed, with an error in a change of 23%, against a bar of 9% and 39% for predicting no change", "least_change_taken_as_resolved": "26%"}, "mean bond length": {"bar": "missed, with an error in a change of 2.7% among films, against a bar of 2% and 22% for predicting no change", "least_change_taken_as_resolved": "4%"}, "mean coordination number": {"bar": "missed, with an error in a change of 13% (15% among films), against a bar of 10% and 69% for predicting no change", "least_change_taken_as_resolved": "17%"}}}, "atoms_in_the_cell": {"Hf": 16, "Nb": 8, "O": 68, "Si": 8}, "density_g_per_cm3": 6.174, "youngs_modulus_gpa": 119.836, "mean_coordination": 5.5, "mean_bond_length_angstrom": 1.983, "formation_energy_ev_per_atom": -3.281, "static_dielectric_constant": 15.346, "refractive_index": 1.969, "tauc_gap_ev": 4.43, "bulk_modulus_gpa": 97.295, "shear_modulus_gpa": 46.279, "electronic_dielectric_constant": 3.749, "hse06_gap_between_levels_at_gamma_ev": 4.486, "failures": [], "structure_from_the_learned_potential": {"cubic_cell_side_angstrom": 10.967, "positions_angstrom": {"Hf": [[10.467, 1.101, 6.358], [9.279, 8.19, 2.974], [0.734, 3.881, 7.716], [3.378, 2.529, 3.288], [10.861, 7.007, 5.95], [2.563, 5.113, 5.1], [3.008, 1.73, 6.875], [4.595, 5.53, 1.358], [5.638, 10.85, 2.642], [9.82, 5.228, 1.467], [6.292, 8.717, 8.613], [6.831, 2.914, 0.99], [1.696, 7.129, 2.484], [0.418, 9.954, 9.526], [8.397, 0.219, 8.674], [1.781, 6.842, 10.059]], "Nb": [[3.606, 9.536, 10.84], [7.846, 9.428, 5.389], [2.204, 3.91, 0.02], [9.164, 7.209, 9.265], [2.622, 8.877, 7.236], [2.305, 10.398, 4.123], [8.911, 10.741, 1.142], [9.268, 3.9, 4.761]], "O": [[0.961, 5.566, 0.909], [3.457, 3.708, 1.468], [4.186, 10.324, 3.883], [1.956, 3.724, 3.84], [6.507, 10.635, 8.575], [5.685, 7.136, 1.812], [0.978, 5.443, 6.506], [6.956, 0.1, 4.386], [1.501, 9.14, 3.022], [10.909, 8.006, 9.867], [9.434, 5.644, 5.242], [10.043, 3.696, 8.883], [6.033, 4.813, 10.845], [7.889, 1.486, 2.311], [9.056, 10.346, 3.333], [2.1, 0.951, 2.499], [1.042, 2.578, 0.691], [10.457, 0.819, 1.733], [7.188, 8.435, 3.594], [8.663, 1.948, 7.576], [2.703, 6.76, 8.228], [9.457, 8.366, 5.053], [9.588, 10.725, 10.349], [0.782, 8.444, 7.14], [4.571, 8.11, 7.565], [7.13, 6.76, 9.214], [3.351, 5.665, 10.775], [10.648, 6.854, 2.622], [4.621, 1.818, 8.014], [1.073, 1.865, 7.555], [5.001, 8.563, 10.174], [8.211, 6.493, 2.421], [9.512, 8.983, 1.202], [2.435, 7.973, 0.704], [7.079, 10.368, 1.161], [9.328, 6.096, 10.698], [5.185, 1.737, 2.391], [3.306, 6.043, 2.88], [7.325, 3.668, 4.633], [2.7, 10.668, 7.505], [8.379, 8.943, 8.945], [5.115, 5.498, 8.41], [8.698, 10.651, 6.445], [2.231, 8.94, 9.38], [9.786, 6.54, 7.724], [2.74, 8.998, 5.41], [4.563, 3.863, 4.444], [8.177, 1.901, 9.982], [10.016, 4.009, 3.127], [1.378, 6.775, 4.531], [3.135, 2.734, 9.866], [0.81, 0.146, 5.183], [6.907, 8.521, 6.584], [6.043, 4.274, 2.364], [4.042, 6.088, 6.032], [5.625, 2.139, 10.581], [10.484, 10.872, 8.061], [9.217, 1.688, 4.689], [8.523, 3.855, 0.895], [1.355, 4.832, 9.444], [7.439, 4.166, 8.698], [1.365, 10.905, 0.089], [3.187, 1.366, 4.952], [10.512, 3.213, 6.075], [6.235, 6.017, 4.208], [4.267, 9.982, 1.472], [2.651, 3.689, 6.707], [3.924, 0.218, 9.998]], "Si": [[6.729, 6.967, 2.994], [4.443, 1.718, 9.609], [4.166, 6.471, 7.553], [8.6, 3.023, 8.846], [6.429, 5.254, 9.34], [1.005, 1.036, 1.267], [6.022, 4.405, 4.024], [8.319, 0.811, 3.724]]}}, "structure_relaxed_by_dft": {"cubic_cell_side_angstrom": 10.972, "positions_angstrom": {"Hf": [[10.357, 1.102, 6.411], [9.312, 8.242, 2.935], [0.637, 3.87, 7.804], [3.463, 2.548, 3.244], [10.844, 6.923, 5.86], [2.533, 4.969, 5.2], [2.654, 1.493, 6.816], [4.621, 5.526, 1.309], [5.783, 10.882, 2.509], [9.827, 5.247, 1.495], [6.296, 8.66, 8.604], [6.814, 2.9, 0.833], [1.749, 7.135, 2.565], [0.607, 10.158, 9.406], [8.364, 0.151, 8.719], [1.738, 6.87, 10.12]], "Nb": [[3.657, 9.474, 10.951], [7.824, 9.392, 5.364], [2.178, 3.946, 0.03], [9.255, 7.299, 9.283], [2.597, 8.845, 7.383], [2.433, 10.531, 4.169], [9.012, 10.796, 1.059], [9.262, 3.873, 4.741]], "O": [[0.988, 5.603, 0.956], [3.477, 3.722, 1.429], [4.207, 10.444, 3.685], [1.999, 3.71, 3.786], [6.464, 10.584, 8.536], [5.779, 7.094, 1.709], [0.92, 5.375, 6.52], [6.95, 0.083, 4.306], [1.602, 9.131, 3.247], [10.966, 8.197, 9.749], [9.371, 5.633, 5.213], [9.966, 3.732, 8.977], [6.068, 4.807, 10.825], [7.889, 1.474, 2.274], [9.079, 10.351, 3.31], [2.135, 0.983, 2.513], [1.019, 2.626, 0.735], [10.5, 0.84, 1.808], [7.211, 8.45, 3.523], [8.662, 1.903, 7.676], [2.668, 6.753, 8.234], [9.472, 8.381, 5.03], [9.75, 10.887, 10.305], [0.899, 8.336, 6.945], [4.565, 8.072, 7.542], [7.208, 6.734, 9.205], [3.338, 5.702, 10.756], [10.689, 6.89, 2.703], [4.267, 1.531, 7.968], [0.818, 1.85, 7.759], [4.969, 8.494, 10.111], [8.276, 6.506, 2.391], [9.562, 9.02, 1.143], [2.379, 8.029, 0.778], [7.17, 10.465, 0.957], [9.514, 6.185, 10.701], [5.204, 1.722, 2.186], [3.394, 6.091, 2.805], [7.334, 3.644, 4.584], [2.123, 10.632, 7.936], [8.337, 8.985, 9.071], [5.113, 5.517, 8.439], [8.566, 10.684, 6.406], [2.325, 8.842, 9.446], [9.826, 6.652, 7.7], [3.045, 9.564, 5.733], [4.59, 3.866, 4.421], [8.104, 1.915, 10.088], [10.072, 4.011, 3.131], [1.474, 6.694, 4.579], [3.025, 2.722, 9.863], [1.003, 0.424, 5.398], [6.935, 8.446, 6.574], [6.044, 4.233, 2.314], [4.013, 5.99, 6.069], [5.55, 2.236, 10.382], [10.332, 10.698, 7.952], [9.22, 1.668, 4.676], [8.505, 3.926, 0.892], [1.305, 4.884, 9.476], [7.384, 4.113, 8.66], [1.413, 10.959, 0.131], [3.296, 1.413, 4.924], [10.418, 3.223, 6.137], [6.271, 6.016, 4.142], [4.592, 9.641, 1.494], [2.48, 3.494, 6.717], [3.934, 0.204, 10.214]], "Si": [[6.776, 6.965, 2.93], [4.301, 1.67, 9.573], [4.141, 6.449, 7.572], [8.554, 3.004, 8.917], [6.456, 5.261, 9.319], [1.03, 1.08, 1.297], [6.043, 4.403, 3.964], [8.33, 0.802, 3.687]]}}, "run_times": ["melt and quench on the learned potential PET-MAD-S 1.6 (with VASP's single points, to correct its pressure), 6 runs (96 to 103 atoms): 4,176 to 7,255 s each on 4 vCPUs (AMD EPYC, Intel Xeon).", "r²SCAN+rVV10 relaxation in VASP, 6 runs (96 to 103 atoms): 424 to 1,623 s each on 16 vCPUs (AMD EPYC).", "r²SCAN response to a field in VASP, 4 runs (99 to 103 atoms): 2,412 to 3,460 s each on 16 vCPUs (AMD EPYC).", "r²SCAN+rVV10 force constants in VASP, 4 runs (99 to 103 atoms): 585 to 2,006 s each on 16 vCPUs (AMD EPYC).", "r²SCAN+rVV10 elastic constants in VASP, 6 runs (96 to 103 atoms): 807 to 1,933 s each on 16 vCPUs (AMD EPYC, Intel Xeon).", "HSE06 levels in VASP, 4 runs (99 to 103 atoms): 205 to 342 s each on 16 vCPUs (AMD EPYC).", "r²SCAN optical spectrum in VASP, 4 runs (99 to 103 atoms): 750 to 971 s each on 16 vCPUs (AMD EPYC).", "r²SCAN response to a field in VASP (again, by damped steps, as the Born charges had missed their sum rule) (103 atoms): 3,386 s on 16 vCPUs (AMD EPYC)."]}